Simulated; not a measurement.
{"formula": "RbMnUTe5", "space_group": "Pmma", "property": "band gap", "method": {"name": "HSE06, without phonons or spin–orbit coupling", "program": "dft", "known_error": "In our tests HSE06 left no gap in two magnets that are measured to have one of about 1 eV or more."}, "notes": ["The calculation keeps the crystal's symmetry, so it could miss a gap that needs orbitals or charges to order, or atoms to pair.", "The remaining notes are on the crystal's structure and ground state.", "A partly filled 5f shell has several states in r²SCAN, and a calculation can end in one that is up to 0.1 eV per atom above the lowest, with another gap and another ranking of the magnetic orders. In our tests, r²SCAN's volumes for metals with moments on uranium ran from 4% too small to 7% too large.", "DFT can miss strong correlation in the 5f bands of uranium, so the real states at the Fermi level may be quite different.", "r²SCAN+rVV10 can give a metal moments that are too large, or that the real one lacks, and can choose the wrong order."], "caution": "Some of these results are doubtful; see the notes after them.", "structure": {"cell": {"a": 6.1, "b": 8.116, "c": 10.478}, "sites": [["Rb", "2e", 0.25, 0, 0.2187], ["Mn", "2b", 0, 0.5, 0], ["U", "2f", 0.25, 0.5, 0.6769], ["Te", "2f", 0.25, 0.5, 0.2271], ["Te", "4h", 0, 0.2457, 0.5], ["Te", "4k", 0.25, 0.2514, 0.8964]], "relaxed_in": "r²SCAN+rVV10", "starting_structure": "a calculated one, made by putting other elements into a structure from the Materials Project or the Crystallography Open Database and relaxing it with the learned potential PET-OMat"}, "values": {"band_gap_eV": 0.0}, "ground_state": {"method": "r²SCAN+rVV10", "program": "dft", "energy_above_hull_meV_per_atom": 46, "band_gap_eV": 0.0, "band_gap_with_spin_orbit_eV": 0.0, "magnetic_order": "antiferromagnetic", "kind_of_order_is_decided_in_this_method": false}, "notes_on_the_results": {"notes": ["HSE06's state is the lower of two that were found with the d or f orbitals filled differently, by 6 meV per atom.", "The remaining notes are on the crystal's structure and ground state.", "The ground state's moments on uranium are the spins alone, without the orbital moments that spin–orbit coupling brings. The real moments on uranium, and their order, may be quite different, and in many such metals they vanish.", "The magnetic order is undecided, since the lowest states are too close to rank with confidence."]}, "run_times": {"this_property": ["HSE06 single point with band energies, 2 runs (32 atoms, 6 k-points, bands at 12 k-points, spin-polarised): 48 to 60 min each on 32 vCPUs (Intel Xeon).", "PBEsol+U single point, 3 runs (32 atoms, 4 k-points, spin-polarised): 69 s to 4.2 min each on 4 vCPUs (Intel Xeon), summing to 8.9 min.", "PBEsol+U search for the lowest filling of the orbitals (32 atoms, 4 k-points, spin-polarised, light settings): 4.0 min on 4 vCPUs (Intel Xeon).", "HSE06 single point with band energies, with its SCF unconverged, 4 runs (32 atoms, 6 k-points, bands at 12 k-points, spin-polarised): 11 to 12 min each on 32 vCPUs (Intel Xeon), summing to 47 min.", "Together these used 83 vCPU-hours."]}}